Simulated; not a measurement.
{"formula": "SrCN2", "space_group": "R-3m", "property": "point defect", "of": {"defect": "Ni on Sr's site"}, "method": {"name": "r²SCAN supercell at one k-point, searched from several starting structures in PBEsol, corrected for its size, and set against HSE06's band edges", "program": "VASP 6.6.1, with our DFT code for the band edges and the permittivity, and pydefect 0.10.1 for the correction", "known_error": "Twenty-nine levels of Ti to Cu, nearly all in tetrahedral semiconductors, were 0.2 eV from measured ones on average, but both in gaps of over 3.5 eV were 0.8 too high; formation energies were 0.5 eV off for Schottky and Frenkel pairs, nearly all in halides, and a like calculation of neutral oxygen vacancies was 0.8 eV off."}, "notes": ["Charges from +2 to −4 were calculated, in a supercell of 48 atoms whose images lie 9.7 Å apart. There, at one mean-value k-point, away from Γ, VASP relaxed 33 defect structures with PBEsol, and then, with r²SCAN, the best at each charge that the defect held. A relaxation stops, often at its first step in the second functional, once it is predicted to gain under 4 meV more in the first or 8 meV in the second, and that gain is counted. One that runs out of steps may have up to 50 meV left. The size correction (after Kumagai and Oba) uses a static permittivity of 6.2 to 9.5 by axis.", "Where Ni has a partly filled d or f shell, its levels are less sure, since r²SCAN misplaces such a shell.", "N₂ is taken as no richer than at 1000 K and 1 bar, and all else is at 0 K.", "The remaining notes are on the crystal's structure and ground state.", "The gap in r²SCAN is typically 20 to 30% too narrow, by our tests."], "caution": "Some of these results are doubtful; see the notes after them.", "values": {"host_band_gap_eV": 4.38, "stable_charges": [1, 0, -1, -2], "transition_levels": [{"charges": "+1/0", "above_valence_band_eV": 0.59, "below_conduction_band_eV": 3.79}, {"charges": "0/-1", "above_valence_band_eV": 2.82, "below_conduction_band_eV": 1.56}, {"charges": "-1/-2", "above_valence_band_eV": 3.6, "below_conduction_band_eV": 0.78}], "formation_energy_with_fermi_level_at_valence_band_top_eV": {"+2": 3.19, "+1": 3.11, "0": 3.7, "-1": 6.53, "-2": 10.13, "-3": 15.2}, "formation_energy_with_fermi_level_in_mid_gap_eV": 3.7, "growth_for_these_energies": {"favours_the_defect": "most", "chemical_potentials_from_elements_at_0_K_eV": {"Ni": 0.0, "Sr": -1.87}, "in_equilibrium_with": ["elemental C", "N₂ gas at 1000 K and 1 bar", "elemental Ni"]}, "unpaired_electrons": {"+1": 1, "0": 2, "-1": 1, "-2": 0}, "capture_of_a_carrier": {"charge_before": -1, "captures": "hole", "zero_phonon_line_eV": 2.82, "relaxation_energy_eV": 1.44, "mean_phonon_energy_meV": 53, "huang_rhys_factor": null, "classical_barrier_to_nonradiative_capture_eV": 0.33, "emission_peak_if_radiative_eV": 1.39, "emission_width_at_300_K_eV": 0.74}}, "structure": {"cell": {"a": 3.973, "c": 15.095}, "sites": [["Sr", "3a", 0, 0, 0], ["C", "3b", 0, 0, 0.5], ["N", "6c", 0, 0, 0.4185]], "relaxed_in": "r²SCAN", "starting_structure": "a measured one from the Crystallography Open Database"}, "ground_state": {"method": "r²SCAN", "program": "our DFT code", "energy_above_hull_meV_per_atom": 0, "magnetic_order": "none"}, "notes_on_the_results": {"notes": ["Aligned by the mean electrostatic potential, HSE06's valence-band top lies 0.50 eV below r²SCAN's, and its conduction-band bottom 0.33 eV above r²SCAN's, whose gap is 3.55 eV with the supercell's settings. Unless it is said below, a deep level stays put while those edges move, so its depth changes by that edge's shift.", "At a charge of 0, with two unpaired electrons and 86% of the atoms' spin on one Ni, it has 5 N at 2.10 to 2.23 Å, where Sr had 6 N at 2.63 Å (of which 1 N is now 3.31 Å away), and lies 0.3 Å off the site. At a charge of −1, with one unpaired electron and 94% of the atoms' spin on one Ni, it has 3 N at 1.98 Å, where Sr had 6 N at 2.63 Å (of which 3 N are now 3.96 to 4.09 Å away), and lies 1.3 Å off the site. At a charge of +1, with one unpaired electron and 71% of the atoms' spin on one Ni, it has 5 N at 2.03 to 2.17 Å, where Sr had 6 N at 2.63 Å (of which 1 N is now 3.22 Å away), and lies 0.3 Å off the site. At a charge of −2, it has 2 N at 1.89 Å and 2 C at 2.05 to 2.19 Å, where Sr had 6 N at 2.63 Å (of which 4 N are now 3.41 to 4.60 Å away), and lies 1.9 Å off the site.", "At a charge of +2 it or the atoms near it can rearrange, but the best such structure that was found misses being stable by 0.08 eV where it comes nearest: it has 6 N at 2.06 Å, where Sr had 6 N at 2.63 Å.", "At a charge of −1 the defect can capture a hole from the valence-band top, which frees 2.82 eV. The atoms then move, by 11.2 amu^½ Å in mass-weighted distance, and give 1.44 eV to phonons, so the emission peaks at 1.39 eV. Of that relaxation, 0.39 eV is the correction for the cell's size, mostly for the ions' polarisation beyond it. The motion and its forces are only those within the cell. By the forces that set off that motion, the phonons' mean energy is 53 meV, and so the Huang–Rhys factor is 27. That makes the band 0.65 eV wide at half its height in the cold, and 0.74 eV at 300 K. The two states' parabolas cross 0.33 eV up, which is the classical barrier to capture without light. Any error in HSE06's gap passes into these energies. Stiff modes rule the phonons' mean energy, and far softer ones the atoms' motion, so that Huang–Rhys factor can't be trusted. This isn't the light of a transition within Ni's own d or f shells, which wasn't calculated. The hole is taken from its band's edge, though by this method it first traps itself in this crystal, by 0.33 eV, which would lower the zero-phonon line by as much. In our tests in GaN, this method's emission peaks were 0.15 to 0.9 eV too low.", "With the Fermi level at the valence-band top, the formation energy is 20.25 eV at a charge of −4. By these runs that charge is never stable, and in a larger cell the defect may not keep it.", "The size correction reaches 2.6 eV, so the energy at a charge of −3 is less sure. An electron that might trap itself beside it wasn't sought. Places off the site weren't searched at a charge of 0, and so small an ion may lie lower at one. Only the nearest neighbours are listed, so longer bonds may be left out. HSE06 often makes so wide a gap too narrow, by a few tenths of an eV or, in the widest, by over 2 eV, so levels may lie further from one edge or both than is given, and one just inside the true gap may be missed. The edges' error also passes into the formation energies of charged states, and of those with a shallow or localised carrier.", "Another form of this crystal is 1 meV per atom lower, so this one may be unstable to a distortion that this supercell can't hold."]}, "run_times": {"this_property": ["Our DFT code, r²SCAN single point (4 atoms, 196 k-points): 4 s on 4 vCPUs (AMD EPYC).", "Our DFT code, HSE06 single point with band energies (4 atoms, 108 k-points, bands at 2 k-points): 7 s on 16 vCPUs (AMD EPYC).", "Our DFT code, r²SCAN single point with band energies (4 atoms, 320 k-points, bands at 4 k-points): 6 s on 4 vCPUs (AMD EPYC).", "Our DFT code, r²SCAN DFPT Γ-point phonons, permittivity and Born charges with their ground state (4 atoms, 196 k-points, further k-points of its own for the field's response): 16 s on 4 vCPUs (AMD EPYC).", "pydefect, finite-size charge corrections, 39 runs: 2 to 4 s each on 4 vCPUs, summing to 99 s.", "Its runs, timed or not, include those on the perfect crystal, and any on an element, but not those behind its hull of competing phases."]}}